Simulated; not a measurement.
{"formula": "Ba2InGaO5", "space_group": "Imma", "property": "electronic permittivity and Born charges", "method": {"name": "HSE06 perturbation theory, with the ions held, on the structure from r²SCAN", "program": "dft", "known_error": "In our tests of HSE06 on 19 crystals without moments, the electronic permittivity was typically 2% from the measured one, and at worst 35% too low."}, "notes": ["Those differ slightly, which adds to the error of any difference between the runs, and can by itself fail a check.", "The indices and the reflectance, at normal incidence, hold well below the gap and above the vibrations, and the polarisability is by Clausius and Mossotti's relation. A single permittivity is a mean over directions, and the single index and the reflectance follow from the mean electronic permittivity. The principal indices are listed lowest first, and the birefringence is their spread.", "Tensors have x along a and y in the plane of a and b, and a Born tensor is that of the atom at its site's listed position, with a row for each direction of the field. An element's sites are numbered in the structure's order.", "The structure's stability wasn't tested in HSE06.", "The remaining notes are on the crystal's structure and ground state.", "The gap of an oxide of Zn, Cd, In or tetravalent Sn in r²SCAN is often half the real one."], "caution": "Some of these results are doubtful; see the notes after them.", "values": {"electronic_permittivity": 3.75, "refractive_index": 1.94, "principal_refractive_indices": [1.93, 1.932, 1.95], "birefringence": 0.02, "reflectance_below_the_gap": 0.102, "electronic_polarisability_Å3_per_formula_unit": 16.2, "electronic_permittivity_tensor": [[3.73, 0, 0], [0, 3.72, 0], [0, 0, 3.8]], "born_charges_e": [{"site": "Ba", "mean": 2.67, "tensor": [[2.68, 0, 0], [0, 2.41, 0], [0, -0.05, 2.91]]}, {"site": "In", "mean": 3.44, "tensor": [[3.49, 0, 0], [0, 3.23, -0.16], [0, 0.19, 3.59]]}, {"site": "Ga", "mean": 2.77, "tensor": [[2.72, 0, 0], [0, 3.17, 0], [0, 0, 2.42]]}, {"site": "O1", "mean": -2.27, "tensor": [[-2.74, 0, -0.64], [0, -1.96, 0], [-0.55, 0, -2.1]]}, {"site": "O2", "mean": -2.39, "tensor": [[-2.59, 0, -0.27], [0, -1.88, 0], [-0.24, 0, -2.69]]}, {"site": "O3", "mean": -2.25, "tensor": [[-1.83, 0, 0], [0, -2.74, -0.34], [0, -0.41, -2.17]]}]}, "structure": {"cell": {"a": 5.939, "b": 15.535, "c": 6.136}, "sites": [["Ba", "8h", 0, 0.1191, 0.5057], ["In", "4a", 0, 0, 0], ["Ga", "4e", 0, 0.25, 0.0651], ["O", "4c", 0.25, 0.25, 0.25], ["O", "8g", 0.25, 0.0113, 0.25], ["O", "8h", 0, 0.1459, 0.9296]], "relaxed_in": "r²SCAN", "starting_structure": "a calculated one from the Materials Project"}, "ground_state": {"method": "r²SCAN", "program": "dft", "energy_above_hull_meV_per_atom": 0, "magnetic_order": "none"}, "notes_on_the_results": {"notes": ["The field's k-mesh was a little too coarse. So HSE06's response is corrected by two thirds of the change that r²SCAN shows from that mesh to a converged one, since HSE06's electronic permittivity changed by about that share in our tests. Uncorrected, the mean electronic permittivity is 3.73.", "The remaining notes are on the crystal's structure and ground state.", "The crystal's relaxation began in space group Ima2 with 18 atoms in the primitive cell, and ended within 0.03 Å of the higher symmetry of space group Imma."]}, "run_times": {"this_property": ["HSE06 single point (18 atoms, 16 k-points): 24 s on 16 vCPUs (AMD EPYC).", "HSE06 DFPT permittivity and Born charges with their ground state (18 atoms, 16 k-points): 12 min on 16 vCPUs (AMD EPYC).", "r²SCAN DFPT permittivity and Born charges with their ground state (18 atoms, 16 k-points): 68 s on 16 vCPUs (AMD EPYC).", "r²SCAN DFPT permittivity and Born charges with their ground state (18 atoms, 64 k-points, 64-point k-mesh for the density and further k-points of its own for the field's response): 46 s on 16 vCPUs (Intel Xeon).", "Together these used 3.9 vCPU-hours."]}}